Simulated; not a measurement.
{"formula": "LaAlO3", "space_group": "Imma", "property": "orbital make-up of the electronic states", "method": {"name": "r²SCAN, with Löwdin's projections of the states", "program": "our DFT code", "known_error": "In our tests on 61 crystals, our DFT code and VASP agreed within 0.05 eV on a centre and 1 point on a share nine times in ten, but another choice of orbitals often changes a share by 10 to 60% of itself, and typically moves a centre by 0.1 eV, or by 0.3 for an early metal's d and 0.7 for a metal's p."}, "notes": ["Our DFT code projects the states on free atoms' orbitals, made orthogonal by Löwdin's method, and our own script averages over energy, so counts and shares are approximate.", "A shell's centre is the mean energy of the middle 80% of its filled states, over all its element's atoms, and its marks are the means around their 10% and 90% points. Its count includes its share of the bonds, so a formally empty shell has one too.", "What a shell has below the lowest energy that is counted, as in the 2s bands of N, O and F, is left out, so its count can be short.", "Energies are from the valence-band top, and states are counted down to −12 eV. A shell may have gaps between its marks, so its centre is a mean and needn't be a level. Weight in a distant band can pull a mark far out, and the centre too.", "The shares of the highest filled and the lowest empty state are means over any states that are degenerate with them. Those within 0.3 eV can differ, since a flatter band nearby can outweigh that state.", "The rest of the states lies in shells that aren't named, such as most elements' outer s, or in no orbital, as between the atoms. Most metals' empty p shells aren't projected on, so their neighbours' counts and shares take in part of that weight.", "The d shell of La is wide enough to take in part of the neighbours' states, so its weight in the filled states can be too high.", "The f shell of La is empty in the free atom, so its count is mixed in from other states, and its weight in the filled states depends much on the projection.", "r²SCAN puts the empty f levels of La too low, so their share of the lowest empty states can be too high.", "The remaining notes are on the crystal's structure and ground state.", "The gap in r²SCAN is typically 20 to 30% too narrow, by our tests."], "structure": {"cell": {"a": 5.36, "b": 7.572, "c": 5.374}, "sites": [["La", "4e", 0, 0.25, 0.4993], ["Al", "4a", 0, 0, 0], ["O", "4e", 0, 0.25, 0.9641], ["O", "8g", 0.25, 0.0183, 0.25]], "relaxed_in": "r²SCAN", "starting_structure": "a calculated one from the Open Quantum Materials Database"}, "values": {"filled_shells": {"La 5d": {"electrons_per_atom": 1.1, "centre_eV": -2.57, "lower_mark_eV": -4.6, "upper_mark_eV": -0.9}, "La 4f": {"electrons_per_atom": 0.2, "centre_eV": -1.61, "lower_mark_eV": -4.0, "upper_mark_eV": -0.4}, "Al 3p": {"electrons_per_atom": 0.6, "centre_eV": -3.89, "lower_mark_eV": -5.5, "upper_mark_eV": -1.9}, "O 2p": {"electrons_per_atom": 5.0, "centre_eV": -2.15, "lower_mark_eV": -4.7, "upper_mark_eV": -0.4}}, "shares_within_0.3_eV_of_the_valence_band_top_percent": {"O 2p": 94, "La 5d": 2, "La 4f": 1, "the rest": 2}, "shares_within_0.3_eV_of_the_conduction_band_bottom_percent": {"La 5d": 80, "La 4f": 11, "O 2p": 2, "the rest": 7}, "shares_of_the_highest_filled_state_percent": {"O 2p": 94, "La 5d": 5, "the rest": 1}, "shares_of_the_lowest_empty_state_percent": {"La 5d": 88, "La 4f": 3, "O 2p": 2, "the rest": 7}}, "ground_state": {"method": "r²SCAN", "program": "our DFT code", "energy_above_hull_meV_per_atom": 0, "magnetic_order": "none"}, "notes_on_the_results": {"notes": ["The remaining notes are on the crystal's structure and ground state.", "The crystal's relaxation began in space group Pnma with 20 atoms in the primitive cell, and ended within 0.03 Å of the higher symmetry of space group Imma."]}, "run_times": {"this_property": ["Our DFT code, r²SCAN single point with density of states (10 atoms, 6×6×6 k-mesh, 13×13×13 k-mesh for the density of states): 11 s on 16 vCPUs (AMD EPYC)."]}}